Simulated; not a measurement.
{"formula": "Sc4Ta2Ga3N3", "space_group": "C2/c", "property": "orbital make-up of the electronic states", "method": {"name": "r²SCAN, with Löwdin's projections of the states", "program": "our DFT code", "known_error": "In our tests on 61 crystals, our DFT code and VASP agreed within 0.05 eV on a centre and 1 point on a share nine times in ten, but another choice of orbitals often changes a share by 10 to 60% of itself, and typically moves a centre by 0.1 eV, or by 0.3 for an early metal's d and 0.7 for a metal's p."}, "notes": ["Our DFT code projects the states on free atoms' orbitals, made orthogonal by Löwdin's method, and our own script averages over energy, so counts and shares are approximate.", "A shell's centre is the mean energy of the middle 80% of its filled states, over all its element's atoms, and its marks are the means around their 10% and 90% points. Its count includes its share of the bonds, so a formally empty shell has one too.", "What a shell has below the lowest energy that is counted, as in the 2s bands of N, O and F, is left out, so its count can be short.", "Energies are from the Fermi level, and states are counted down to −12 eV, or −17 for Ga 4s. A shell may have gaps between its marks, so its centre is a mean and needn't be a level. Weight in a distant band can pull a mark far out, and the centre too.", "Densities of states are of both spins, and are converged to about 5%, except beside narrow peaks and in dips. Those at the Fermi level are averaged over about 0.1 eV, so beside a steep edge they take in its tail.", "The rest of the states lies in shells that aren't named, such as most elements' outer s, or in no orbital, as between the atoms. Most metals' empty p shells aren't projected on, so their neighbours' counts and shares take in part of that weight.", "The d shell of Sc is wide enough to take in part of the neighbours' states, so its weight in the filled states and at the Fermi level can be too high.", "These states are calculated without spin–orbit coupling, which would split Ta 5d."], "structure": {"cell": {"a": 9.58, "b": 5.553, "c": 13.853, "beta": 103.28}, "sites": [["Sc", "8f", 0.114, 0.077, 0.0929], ["Sc", "8f", 0.2164, 0.0872, 0.407], ["Ta", "8f", 0.0588, 0.4154, 0.9214], ["Ga", "4e", 0, 0.8696, 0.25], ["Ga", "8f", 0.1432, 0.439, 0.249], ["N", "4c", 0.25, 0.25, 0], ["N", "8f", 0.0835, 0.2489, 0.4998]], "relaxed_in": "r²SCAN", "starting_structure": "a calculated one from the Open Quantum Materials Database"}, "values": {"filled_shells": {"Sc 3d": {"electrons_per_atom": 1.7, "centre_eV": -2.68, "lower_mark_eV": -6.0, "upper_mark_eV": -0.5}, "Ta 5d": {"electrons_per_atom": 3.6, "centre_eV": -3.09, "lower_mark_eV": -6.2, "upper_mark_eV": -0.6}, "Ga 4s": {"electrons_per_atom": 1.2, "centre_eV": -6.27, "lower_mark_eV": -9.0, "upper_mark_eV": -3.1}, "Ga 4p": {"electrons_per_atom": 2.3, "centre_eV": -2.62, "lower_mark_eV": -6.9, "upper_mark_eV": -1.0}, "N 2p": {"electrons_per_atom": 4.1, "centre_eV": -5.26, "lower_mark_eV": -6.4, "upper_mark_eV": -3.9}}, "states_at_the_fermi_level_per_eV_per_atom": 0.23, "mean_states_per_eV_per_atom_in_ranges_from_the_fermi_level": {"−1.5 to 0 eV": 0.39, "−0.3 to 0 eV": 0.29, "0 to 0.3 eV": 0.28, "0 to 1.5 eV": 0.39}, "shares_at_the_fermi_level_percent": {"Sc 3d": 41, "Ta 5d": 30, "Ga 4p": 18, "N 2p": 4, "Ga 4s": 2, "the rest": 4}, "states_at_the_fermi_level_per_eV_per_atom_of_its_element": {"Sc 3d": 0.29, "Ta 5d": 0.41, "Ga 4s": 0.021, "Ga 4p": 0.17, "N 2p": 0.039}}, "ground_state": {"method": "r²SCAN", "program": "our DFT code", "energy_above_hull_meV_per_atom": 114, "magnetic_order": "none"}, "notes_on_the_results": {"notes": ["Within 1.5 eV of the Fermi level the density of states, per eV and atom and averaged over about 0.1 eV, is highest (0.92) at the lower end of that range. Within 1.5 eV of the Fermi level it is lowest (0.23) at the Fermi level."]}, "run_times": {"this_property": ["Our DFT code, r²SCAN single point with density of states (24 atoms, 192 k-points, 980-point k-mesh for the density of states): 3.0 min on 16 vCPUs (Intel Xeon)."]}}